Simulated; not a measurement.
{"material": "amorphous SiO₂/largely crystalline HfO₂ with an oxide layer of 75% In and 25% Ge", "family": "dipole layers between amorphous silica and largely crystalline hafnia", "design": {"dopant": "Ge", "codopant": "In", "share": 75}, "added_cations_1e14_per_cm2": {"Ge": 1.81, "In": 5.44}, "method": "Learned potentials made this structure. NEP89 quenched the two films, and PET-MAD relaxed them, and then, with every mass set to 25 u, melted the middle of the stack at 5000 K, held it at 3200 K for 4.5 ps, cooled it to 1400 K in 9 ps and then to 100 K, and relaxed it. r²SCAN at 500 eV (PAW, Γ point, dipole correction) then relaxed it for up to 12 steps, towards 0.12 eV/Å. Atoms tagged 0 stayed where the potentials put them, and those tagged 2 moved as one body. The undoped stacks' and crystalline oxides' values were calculated beforehand in the DFT code, with the same PAW files. A threshold shift is the vacuum step of a blank, which is the same stack with a layer of HfO₂, less this stack's.", "check_against_measurements": "This method missed its check: for six elements, differences between mean shifts were 0.32 V off, where 0.25 was allowed and predicting no change gives 0.44. That supports a large change's direction, and not its size. The other quantities are unchecked. No measured shift was compared for Ge. No measured shift was compared for In.", "limits": "There is no silicon channel, gate metal or fixed charge, and the layer was put at the interface by hand. The potentials have no explicit long-range electrostatics. PET-MAD's energies favour large dipoles more than r²SCAN's do, so it probably exaggerates differences between layers. The slab's free faces can set its gap. The melt's height is fixed by an assumed volume for each oxide, which the added thickness mostly repeats.", "note": "This is one small glass. Its step scatters from glass to glass by 0.6 to 1.2 V, depending on the layer, so only the mean of many is a prediction. A state's shares are as the DFT code divides it among the atoms, and another division would give other shares.", "zero_of_the_shifts": "The blank only adds HfO₂ to HfO₂, which should shift nothing, yet its vacuum step lies 0.26 ± 0.05 V from that of the stack with no layer, for an unknown cause. So the zero of these shifts is unsure by about that much, and those from the blank were mostly more negative than the measured ones. This layer's mean shift is negative from the blank and positive from the stack with no layer, so the calculation doesn't show which way it moves a threshold.", "threshold_shift_of_all_cells_V": {"mean": -0.143, "standard_error": 0.076, "cells": 127, "mean_from_the_stack_with_no_layer": 0.118}, "r2SCAN": {"vacuum_step_hafnia_less_silica_eV": -0.716, "slab_gap_eV": 3.149, "highest_filled_state_shares": {"O": 0.95, "Si": 0.0, "Hf": 0.04, "In": 0.01, "Ge": 0.0}, "lowest_empty_state_shares": {"O": 0.57, "Si": 0.02, "Hf": 0.05, "In": 0.34, "Ge": 0.02}, "threshold_shift_V": -0.26, "largest_force_left_eV_per_angstrom": 0.069, "dopants": {"Ge": {"effective_coordination_number": 3.97, "oxygen_bond_angstrom": 1.752, "share_of_its_oxygens_on_Si": 0.25, "share_of_its_oxygens_on_Hf": 0.62}, "In": {"effective_coordination_number": 4.65, "oxygen_bond_angstrom": 2.124, "share_of_its_oxygens_on_Si": 0.12, "share_of_its_oxygens_on_Hf": 0.8}}, "Si_O_Si_bridges": 46, "oxygens_on_one_Si": 4, "O_O_bonds": 0}, "structure_from_the_learned_potentials": {"cell_angstrom": [10.5, 10.5, 29.0], "elements": "O O O O O O Si O Si Si Si O O O O O Si Si Si O O O O O O Si Si Si O O O Si O O O O Si O O O O Si O O O O Si Si O O Si Si O O Si O O O O O Si Si Si Si O O O Si O O O Si O O Hf O O Hf O Hf O O O Hf O Hf O O O O Hf O Hf Hf Hf Hf O O O O O O Hf O O O Hf O Hf O O O O Hf O O Hf Hf O O O Hf O O Hf O Hf O O O Hf Hf O O O Hf Hf O O O O Hf O O In O In O O O Ge O In O O In Ge O In O O O O In O", "tags": "101110011011010001010010011000100001011110010000100011110011111001010101211122122221221112212111211211222111121122221212211221122111221221112221111111111111111111111", "positions_angstrom": [[7.819, 2.631, 9.782], [5.072, 6.774, 6.47], [6.01, 5.445, 9.456], [8.038, 4.286, 11.737], [0.823, 8.381, 11.908], [7.881, 7.636, 6.133], [1.552, 8.604, 6.475], [6.09, 7.849, 10.748], [4.411, 5.128, 9.66], [4.148, 9.952, 6.308], [7.89, 0.058, 11.645], [4.814, 7.618, 12.891], [2.979, 3.093, 6.377], [3.25, 0.081, 13.93], [3.766, 5.393, 8.2], [9.77, 1.144, 8.565], [4.413, 2.364, 6.609], [6.286, 8.133, 12.324], [8.202, 1.289, 8.968], [3.912, 3.682, 10.187], [1.189, 4.68, 7.959], [5.832, 3.13, 6.301], [3.286, 2.279, 12.41], [2.469, 7.542, 7.34], [9.342, 5.638, 5.412], [1.02, 6.817, 11.555], [2.348, 1.301, 13.325], [9.357, 4.074, 5.858], [6.7, 7.83, 8.324], [0.802, 9.751, 7.339], [1.111, 6.573, 9.941], [0.252, 5.694, 8.82], [4.373, 0.968, 5.76], [9.897, 6.681, 7.82], [2.63, 5.498, 5.877], [8.218, 6.568, 10.229], [3.447, 0.871, 8.762], [8.027, 1.591, 12.164], [0.571, 9.995, 9.999], [5.793, 2.637, 11.513], [10.089, 6.099, 12.047], [7.42, 2.819, 6.581], [1.883, 1.278, 8.579], [4.322, 5.008, 13.256], [0.444, 3.66, 5.771], [4.423, 2.023, 8.197], [1.805, 4.212, 6.502], [0.62, 0.262, 8.578], [5.91, 10.354, 15.064], [3.784, 10.035, 7.9], [9.432, 7.019, 6.28], [6.34, 7.835, 6.747], [1.22, 0.55, 12.371], [9.875, 4.727, 9.802], [6.746, 6.898, 9.651], [4.0, 6.168, 10.814], [8.34, 2.939, 5.172], [7.462, 1.465, 7.514], [2.248, 6.419, 12.524], [3.897, 0.963, 10.328], [4.238, 2.383, 11.113], [8.995, 5.38, 11.0], [3.884, 6.327, 12.424], [3.541, 6.37, 6.925], [8.438, 3.956, 7.257], [7.815, 0.067, 9.997], [2.795, 9.296, 5.603], [7.384, 2.842, 11.331], [5.598, 9.187, 6.183], [9.329, 9.846, 12.107], [0.24, 7.899, 5.736], [0.427, 9.9, 11.591], [7.51, 3.108, 21.809], [3.376, 3.091, 18.276], [2.17, 6.668, 19.618], [6.325, 5.851, 17.868], [7.509, 10.109, 21.81], [3.671, 1.354, 22.307], [0.825, 1.332, 19.733], [1.006, 6.603, 23.402], [7.553, 1.356, 23.767], [10.038, 6.605, 22.008], [10.037, 3.105, 22.01], [7.254, 3.102, 19.73], [2.3, 4.854, 23.778], [1.006, 3.103, 23.402], [3.567, 10.121, 18.441], [0.724, 9.965, 17.873], [8.683, 1.26, 20.038], [7.553, 4.856, 23.765], [6.26, 3.103, 23.396], [3.399, 8.322, 20.142], [8.923, 4.854, 22.294], [1.913, 3.117, 19.667], [4.699, 4.767, 18.417], [7.272, 10.108, 19.736], [10.36, 1.354, 23.822], [8.6, 4.799, 20.107], [8.635, 4.896, 16.298], [5.114, 1.353, 23.828], [5.99, 3.009, 17.951], [6.12, 8.362, 19.664], [1.006, 10.103, 23.402], [10.359, 4.855, 23.824], [2.26, 6.607, 21.82], [6.094, 1.367, 20.036], [7.425, 6.636, 16.363], [0.912, 4.902, 19.367], [4.673, 1.393, 18.529], [10.036, 10.103, 22.011], [1.04, 7.197, 17.832], [3.346, 1.406, 20.183], [4.784, 10.104, 22.015], [6.26, 6.603, 23.395], [2.3, 1.357, 23.779], [5.113, 8.353, 23.827], [4.713, 8.44, 18.214], [8.923, 1.354, 22.295], [8.42, 8.378, 15.597], [2.258, 3.108, 21.819], [7.511, 6.608, 21.809], [9.979, 8.385, 18.67], [6.154, 3.214, 14.751], [2.301, 8.356, 23.776], [3.672, 8.353, 22.305], [8.672, 8.474, 20.233], [7.348, 9.952, 16.349], [5.113, 4.854, 23.827], [7.552, 8.355, 23.764], [0.807, 2.75, 17.59], [2.045, 10.112, 19.743], [9.855, 1.294, 18.209], [10.359, 8.352, 23.824], [4.784, 3.104, 22.015], [8.794, 6.83, 18.123], [6.26, 10.102, 23.397], [8.924, 8.354, 22.294], [3.613, 8.911, 16.163], [3.953, 1.295, 16.44], [3.732, 6.634, 18.221], [4.784, 6.603, 22.013], [3.671, 4.853, 22.306], [2.258, 10.11, 21.82], [3.31, 4.88, 20.114], [9.731, 4.857, 18.15], [0.648, 8.188, 14.556], [2.493, 2.832, 16.236], [6.672, 9.751, 12.326], [6.141, 5.981, 15.082], [6.255, 8.241, 16.92], [4.21, 10.407, 15.374], [5.933, 4.63, 20.017], [7.543, 3.058, 16.252], [7.573, 7.407, 12.97], [8.67, 2.995, 18.204], [7.237, 6.494, 19.732], [5.122, 4.614, 14.789], [0.887, 8.385, 20.086], [1.572, 8.522, 16.272], [8.502, 1.184, 16.336], [6.096, 10.483, 17.957], [3.938, 4.431, 16.116], [1.677, 2.169, 14.49], [9.349, 8.042, 13.73], [8.652, 9.924, 18.155]]}, "structure_after_r2SCAN": {"cell_angstrom": [10.5, 10.5, 29.0], "elements": "O O O O O O Si O Si Si Si O O O O O Si Si Si O O O O O O Si Si Si O O O Si O O O O Si O O O O Si O O O O Si Si O O Si Si O O Si O O O O O Si Si Si Si O O O Si O O O Si O O Hf O O Hf O Hf O O O Hf O Hf O O O O Hf O Hf Hf Hf Hf O O O O O O Hf O O O Hf O Hf O O O O Hf O O Hf Hf O O O Hf O O Hf O Hf O O O Hf Hf O O O Hf Hf O O O O Hf O O In O In O O O Ge O In O O In Ge O In O O O O In O", "tags": "101110011011010001010010011000100001011110010000100011110011111001010101211122122221221112212111211211222111121122221212211221122111221221112221111111111111111111111", "positions_angstrom": [[7.8, 2.625, 9.781], [5.072, 6.774, 6.47], [5.956, 5.447, 9.506], [7.995, 4.274, 11.722], [0.785, 8.415, 11.89], [7.881, 7.636, 6.133], [1.552, 8.604, 6.475], [5.985, 7.867, 10.71], [4.353, 5.136, 9.676], [4.148, 9.952, 6.308], [7.788, 0.04, 11.608], [4.646, 7.639, 12.84], [2.979, 3.093, 6.377], [2.903, 0.071, 13.828], [3.766, 5.393, 8.2], [9.77, 1.144, 8.565], [4.413, 2.364, 6.609], [6.12, 8.141, 12.293], [8.202, 1.289, 8.968], [3.851, 3.687, 10.181], [1.189, 4.68, 7.959], [5.832, 3.13, 6.301], [3.17, 2.284, 12.373], [2.469, 7.542, 7.34], [9.342, 5.638, 5.412], [0.913, 6.851, 11.554], [2.114, 1.356, 13.213], [9.357, 4.074, 5.858], [6.7, 7.83, 8.324], [0.802, 9.751, 7.339], [1.062, 6.586, 9.945], [0.252, 5.694, 8.82], [4.373, 0.968, 5.76], [9.897, 6.681, 7.82], [2.63, 5.498, 5.877], [8.156, 6.577, 10.234], [3.447, 0.871, 8.762], [7.94, 1.565, 12.144], [0.5, 9.931, 9.946], [5.732, 2.652, 11.496], [9.988, 6.128, 12.03], [7.42, 2.819, 6.581], [1.883, 1.278, 8.579], [4.139, 4.964, 13.113], [0.444, 3.66, 5.771], [4.423, 2.023, 8.197], [1.805, 4.212, 6.502], [0.62, 0.262, 8.578], [5.512, 10.319, 14.966], [3.784, 10.035, 7.9], [9.432, 7.019, 6.28], [6.34, 7.835, 6.747], [1.011, 0.654, 12.208], [9.836, 4.738, 9.782], [6.689, 6.904, 9.657], [3.865, 6.205, 10.764], [8.34, 2.939, 5.172], [7.462, 1.465, 7.514], [2.115, 6.424, 12.53], [3.885, 0.964, 10.326], [4.17, 2.393, 11.118], [8.939, 5.375, 10.977], [3.734, 6.338, 12.375], [3.541, 6.37, 6.925], [8.438, 3.956, 7.257], [7.753, 0.064, 9.961], [2.795, 9.296, 5.603], [7.326, 2.837, 11.32], [5.598, 9.187, 6.183], [9.206, 9.793, 12.045], [0.24, 7.899, 5.736], [0.304, 9.891, 11.537], [6.969, 3.074, 21.725], [2.898, 3.071, 18.175], [1.681, 6.632, 19.535], [5.867, 5.808, 17.772], [6.968, 10.075, 21.726], [3.13, 1.32, 22.223], [0.316, 1.306, 19.664], [0.465, 6.569, 23.318], [7.012, 1.322, 23.683], [9.497, 6.571, 21.924], [9.496, 3.071, 21.926], [6.753, 3.069, 19.651], [1.759, 4.82, 23.694], [0.465, 3.069, 23.318], [3.082, 10.081, 18.364], [0.261, 9.939, 17.803], [8.168, 1.235, 19.96], [7.012, 4.821, 23.681], [5.719, 3.068, 23.312], [2.885, 8.29, 20.046], [8.382, 4.82, 22.21], [1.429, 3.078, 19.581], [4.222, 4.745, 18.321], [6.767, 10.085, 19.658], [9.819, 1.319, 23.738], [8.087, 4.761, 20.027], [8.21, 4.86, 16.216], [4.573, 1.318, 23.744], [5.518, 2.971, 17.862], [5.621, 8.34, 19.573], [0.465, 10.068, 23.318], [9.818, 4.821, 23.74], [1.719, 6.573, 21.736], [5.578, 1.33, 19.953], [7.007, 6.606, 16.294], [0.421, 4.868, 19.294], [4.187, 1.361, 18.439], [9.495, 10.069, 21.927], [0.573, 7.163, 17.743], [2.832, 1.386, 20.081], [4.243, 10.069, 21.931], [5.719, 6.568, 23.312], [1.76, 1.323, 23.695], [4.572, 8.318, 23.743], [4.248, 8.408, 18.112], [8.382, 1.32, 22.211], [8.058, 8.352, 15.579], [1.717, 3.074, 21.735], [6.97, 6.573, 21.725], [9.477, 8.352, 18.591], [5.74, 3.126, 14.69], [1.76, 8.322, 23.692], [3.132, 8.319, 22.221], [8.156, 8.433, 20.139], [6.921, 9.921, 16.284], [4.572, 4.819, 23.743], [7.011, 8.321, 23.68], [0.35, 2.709, 17.504], [1.55, 10.08, 19.663], [9.371, 1.264, 18.148], [9.818, 8.318, 23.74], [4.243, 3.069, 21.931], [8.333, 6.776, 18.064], [5.719, 10.068, 23.313], [8.383, 8.319, 22.21], [3.228, 8.892, 16.085], [3.495, 1.26, 16.352], [3.257, 6.609, 18.128], [4.244, 6.568, 21.929], [3.13, 4.819, 22.222], [1.717, 10.075, 21.736], [2.808, 4.848, 20.023], [9.262, 4.817, 18.077], [0.353, 8.362, 14.507], [2.041, 2.838, 16.15], [6.566, 9.747, 12.299], [5.752, 5.924, 15.01], [5.85, 8.208, 16.857], [3.818, 10.388, 15.291], [5.421, 4.59, 19.926], [7.115, 3.026, 16.192], [7.36, 7.363, 12.965], [8.202, 2.962, 18.141], [6.739, 6.463, 19.651], [4.747, 4.547, 14.718], [0.375, 8.349, 20.001], [1.181, 8.555, 16.293], [8.072, 1.151, 16.264], [5.619, 10.452, 17.856], [3.514, 4.418, 16.001], [1.392, 2.252, 14.32], [9.073, 8.06, 13.749], [8.181, 9.91, 18.098]]}, "run_times": ["melt and quench of 2 cells with the learned potential PET-MAD, 64 runs (165 atoms): 2,403 to 6,592 s each on 4 vCPUs (AMD EPYC, Intel Xeon).", "r²SCAN relaxation, 128 runs (165 atoms): 144 to 1,420 s each on 16 vCPUs (AMD EPYC, Intel Xeon).", "HSE06 single point, 4 runs (165 atoms): 436 to 690 s each on 16 vCPUs (AMD EPYC, Intel Xeon)."]}